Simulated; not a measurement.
{"formula": "BaV2As2", "space_group": "I4/mmm", "property": "magnetic moments under pressure", "method": {"name": "r²SCAN, from cells of slightly less and more volume with the shape and atoms relaxed, at 0 K", "program": "dft", "known_error": "In our tests of r²SCAN on three strongly magnetic metals, the net moment's fall with pressure was within 12% of the measured one in two of them, but three times too small in YFe₂, and in 29 crystals whose d ln m/d ln V was 1 or more, another meta-GGA found no magnetic order in half, and typically differed by a factor of two in the rest."}, "notes": ["r²SCAN can give V, Cr or Mn moments that are too large, or that the real metal lacks, and may then make it far too soft. In one test, on ten metals in which a third or more of the atoms were of those elements and had at least 1 μB, three bulk moduli were 24 to 43% below the measured ones, and the rest within 18%.", "The remaining notes are on the crystal's structure and ground state.", "r²SCAN's large moments on V made several metals' volumes over 5% too large in our tests."], "caution": "The crystal's structure or ground state is in some doubt; see the notes after the results.", "values": {"log_moment_slope_with_log_volume": 1.75, "hydrostatic_bulk_modulus_GPa": 61.0}, "structure": {"cell": {"a": 3.998, "c": 13.9}, "sites": [["Ba", "2a", 0, 0, 0], ["V", "4d", 0, 0.5, 0.25], ["As", "4e", 0, 0, 0.3608]], "relaxed_in": "r²SCAN", "starting_structure": "a calculated one from the Alexandria database"}, "ground_state": {"method": "r²SCAN", "program": "dft", "energy_above_hull_meV_per_atom": 0, "magnetic_order": "antiferromagnetic"}, "notes_on_the_results": {"notes": ["With 2% less and more volume (steps of 0.02 in ln V), and the shape and atoms relaxed, in the same magnetic order, the pressure changes by +1.27 and −1.17 GPa, which is a bulk modulus of 61.0 GPa. Each 1% of volume changes a by 0.37% and c by 0.25%.", "The integral of the spin density's size, which is 0.78 μB per atom, changes by −3.57% when squeezed and by +3.44% when stretched, so d ln m/d ln V is 1.75.", "The remaining notes are on the crystal's structure and ground state.", "Only some starts reach its moments, and DFT often gives such a metal moments that the real one lacks, so this one's may not be real."]}, "run_times": {"this_property": ["r²SCAN relaxation in a fixed cell, 5 runs (10 atoms, 392 k-points, spin-polarised): from 15 s (2 steps) to 18 s (3 steps) on 16 vCPUs (AMD EPYC), summing to 79 s."]}}